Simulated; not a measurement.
{"formula": "Rb6Au3O", "space_group": "R-3", "property": "Bader charges", "method": {"name": "r²SCAN, with Bader's analysis of the density", "program": "our DFT code", "known_error": "In our tests on over 100 crystals, our DFT code's and VASP's mean charges of an element differed by 0.01 e in the median, and by about 0.3 e at most, in perchlorates, where our DFT code's match a calculation with all the electrons."}, "notes": ["A Bader charge is not an oxidation state: in a salt it's usually smaller, and in an alloy it also counts how the atoms share the space.", "Our own script averages the atoms' charges, and gives any maximum of the density on a bond between two like atoms of a non-metal or metalloid to those atoms.", "Electrons between the atoms, as in an electride, count as an atom's unless the density has a maximum there.", "The values leave out spin–orbit coupling."], "structure": {"cell": {"a": 14.156, "c": 14.533}, "sites": [["Rb", "18f", 0.0263, 0.1805, 0.4051], ["Rb", "18f", 0.0483, 0.1823, 0.8949], ["Au", "18f", 0.044, 0.2817, 0.6693], ["O", "3a", 0, 0, 0], ["O", "3b", 0, 0, 0.5]], "relaxed_in": "r²SCAN", "starting_structure": "a calculated one from the Alexandria database"}, "values": {"mean_charges_e": {"Rb": 0.73, "Au": -0.97, "O": -1.48}, "mean_basin_volumes_Å3": {"Rb": 34.7, "Au": 59.8, "O": 22.6}}, "ground_state": {"method": "r²SCAN", "program": "our DFT code", "energy_above_hull_meV_per_atom": 50, "magnetic_order": "none"}, "notes_on_the_results": {"notes": ["The basins leave out 2% of the cell, where the density is under 0.001 electrons per bohr³."]}, "run_times": {"this_property": ["Our DFT code, r²SCAN single point with Bader charges (20 atoms, 128 k-points): 32 s on 16 vCPUs (Intel Xeon)."]}}